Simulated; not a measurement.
{"formula": "Ge2MoO6", "space_group": "C2/c", "property": "surface energy and band edges", "of": {"face": "(1 1 -1)", "termination": "O, with Ge at 0.40 Å beneath it as cut"}, "method": {"name": "r²SCAN+U (U = 2.7 eV on Mo) on a slab, with HSE06 for the band edges that are marked so", "program": "dft", "known_error": "Magnets with a gap are untested, and on ten faces of other crystals ionisation energies were on average 0.8 eV too low in r²SCAN and 0.4 eV off in HSE06, and up to 1.7 and 1.1 too low. No slab in those tests had a U."}, "notes": ["Those differ slightly, which adds to the error of any difference between the runs, and can by itself fail a check.", "The slab was started in the crystal's magnetic order, and no other was tried at the face.", "The moments are sizes, for each element's outermost atoms, however deep those lie. Each is within a sphere whose radius is about 0.4 of its atom's shortest bond, so a change in that bond at the face changes the value by that alone.", "The cut breaks 3.9 Ge–O (1.73 Å) and 3.9 Mo–O (2.08 Å) bonds per nm², for the two new faces together.", "The slab is bare and stoichiometric. A learned potential (PET-OMat) chose its cut and starting positions, from which r²SCAN+U relaxed it, with its middle held. A reconstruction may have been missed.", "The remaining notes are on the crystal's structure and ground state.", "The gap in r²SCAN+U may be too narrow, but a U on Mo or W can also open a gap in a crystal that is really a metal.", "r²SCAN+U can choose the wrong magnetic order, or give one to a crystal that really has none."], "caution": "Some of these results are doubtful; see the notes after them.", "values": {"surface_energy_J_per_m2": 0.58, "ionisation_energy_eV": 6.43, "electron_affinity_eV": 5.01, "ionisation_energy_hse06_eV": 6.47, "electron_affinity_hse06_eV": 4.69, "gap_at_face_eV": 1.42, "tensile_surface_stress_averaged_over_directions_N_per_m": -0.5, "outer_atoms_move_out_from_slab_middle_A": {"O": 0.03}, "moment_within_spheres_of_topmost_atoms_μB": {"Mo": 0.41}, "their_moment_within_spheres_in_the_crystal_μB": {"Mo": 1.07}}, "structure": {"cell": {"a": 9.91, "b": 9.035, "c": 5.649, "beta": 109.71}, "sites": [["Ge", "8f", 0.1961, 0.0879, 0.2373], ["Mo", "4e", 0, 0.4077, 0.25], ["O", "8f", 0.1138, 0.4272, 0.6428], ["O", "8f", 0.1308, 0.0087, 0.4571], ["O", "8f", 0.1357, 0.2683, 0.1957]], "relaxed_in": "r²SCAN+U (U = 2.7 eV on Mo)", "starting_structure": "a calculated one from the Alexandria database", "slab": {"atoms": 90, "thickness_A": 23.4, "surface_cell": {"a": 6.71, "b": 7.61, "gamma": 96.0}}}, "ground_state": {"method": "r²SCAN+U", "program": "dft", "energy_above_hull_meV_per_atom": 109, "magnetic_order": "ferromagnetic"}, "notes_on_the_results": {"notes": ["Relaxing forms new Ge–O bonds of 1.83 Å in place of severed ones.", "It moves Ge atoms by up to 1.4 Å, so the values are of a face that has rearranged, and may no longer end as it was cut.", "In HSE06 the crystal and the slab may have their open shells in different states, so its band edges are less sure.", "In the slab's middle, the orbitals that have a U started from the crystal's own filling. Near its faces they went on from a thinner slab's, which had started from that too. The free atoms were slightly shaken. Some or all of the outer Mo ions ended in another filling than the crystal's. The outer ions' other fillings weren't searched, and one may lie lower.", "The remaining notes are on the crystal's structure and ground state.", "A U works against bonds between atoms of Mo or W, and favours moments in their place. In this crystal, atoms of Mo or W have moments, and their polyhedra share edges or faces. Not all such neighbours really bond. But if these do, their moments, their couplings and the gap may be false, and a form with shorter bonds may be more stable. An oxide may also seem much more stable than it is: of 36 with such moments, the U lowered the energy above the hull in 28, and by over 100 meV per atom in 11."]}, "run_times": {"this_property": ["The learned potential PET-OMat, first guess at the structure, which DFT may not use (18 atoms): 8 s on 4 vCPUs (Intel Xeon).", "The learned potential PET-OMat, screening and relaxations of candidate slabs, 4 runs: from 77 s (at most 96 atoms, 1 face) to 9.1 min (at most 200 atoms, 2 faces) on 16 vCPUs, summing to 19 min.", "r²SCAN+U relaxation in a fixed cell, 2 runs (spin-polarised): 4 s (18 atoms, 54 k-points, 6 steps) and 10 s (54 atoms, 9 k-points, cell with vacuum, 10 steps) on one H100 GPU.", "r²SCAN+U relaxation in a fixed cell, 5 runs (spin-polarised, cell with vacuum): from 69 s (36 atoms, 9 k-points, 10 steps) to 5.5 min (54 atoms, 6 k-points, 33 steps) on 16 vCPUs, summing to 17 min.", "r²SCAN+U relaxation in a fixed cell, 3 runs (spin-polarised): from 81 s (18 atoms, 72 k-points, 6 steps) to 17 min (36 atoms, 9 k-points, cell with vacuum, 11 steps) on 4 vCPUs, summing to 20 min.", "r²SCAN+U single point, 4 runs (spin-polarised): from 21 s (18 atoms, 54 k-points) to 88 s (36 atoms, 12 k-points, cell with vacuum) on 4 vCPUs, summing to 2.8 min.", "r²SCAN+U single point (54 atoms, 9 k-points, spin-polarised, cell with vacuum): 4 s on one H100 GPU.", "r²SCAN+U single point, 10 runs (spin-polarised): from 21 s (36 atoms, 6 k-points, cell with vacuum) to 16 min (90 atoms, 60 k-points, cell with vacuum) on 16 vCPUs (AMD EPYC), summing to 28 min.", "r²SCAN+U single point with band energies, 3 runs (spin-polarised, cell with vacuum): from 2.4 min (54 atoms, 12 k-points, bands at 29 k-points) to 6.1 min (90 atoms, 12 k-points, bands at 22 k-points) on 16 vCPUs (AMD EPYC), summing to 13 min.", "r²SCAN+U single point with band energies (18 atoms, 36 k-points, bands at 1 k-point, spin-polarised): 21 s on 4 vCPUs (AMD EPYC).", "HSE06 single point with band energies (18 atoms, 36 k-points, bands at 5 k-points, spin-polarised): 51 s on 16 vCPUs (AMD EPYC).", "PBEsol+U single point, 2 runs (18 atoms, 12 k-points, spin-polarised): 7 to 14 s each on 4 vCPUs (Intel Xeon).", "PBEsol+U search for the lowest filling of the orbitals (18 atoms, 12 k-points, spin-polarised, light settings): 51 s on 4 vCPUs (Intel Xeon).", "HSE06 single point with band energies (18 atoms, 36 k-points, bands at 5 k-points, spin-polarised): 2.8 min on 16 vCPUs (AMD EPYC).", "HSE06 single point, 3 runs (spin-polarised, cell with vacuum): from 16 min (36 atoms, 6 k-points) to 64 min (54 atoms, 6 k-points) on 16 vCPUs (AMD EPYC), summing to 2.1 h.", "Together these used 57 vCPU-hours and 19 s of an H100.", "These runs were for 4 cuts of its faces together."]}}